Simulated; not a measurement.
{"step": "CHNH2* → NH2* + CH*", "face": "NiSi₂(111)", "about": "Part of a network of reactions for the thermal atomic layer deposition of NiSi2 on itself. The slab was cut from the crystal at rev-vdW-DF2's lattice (a = 5.437 Å), and is 10.9 Å thick, with its lowest 50% of atoms held and Si outermost. In rev-vdW-DF2 it had the lowest surface energy of 18 endings of 9 low-index faces that aren't polar, each in its smallest cell, at chemical potentials midway between those of the film's equilibria with its two neighbouring solids. In rev-vdW-DF2's tests of this slab with Cl, CO and an adatom, a finer k-mesh than the energies' moved an energy of adsorption by up to 0.02 eV (2.5%), a wider cell (where the site was the same) by 0.009 eV (1.1%), and more held layers by 0.01 eV (1.2%), where the percentages are of those energies' mean size.", "method": "Plane-wave PAW DFT in our DFT code. rev-vdW-DF2 made the structures and vibrations, from starts that learned potentials proposed, and r²SCAN+rVV10, optB88-vdW and RPBE are single points on those structures. optB88-vdW is close kin to rev-vdW-DF2, so their agreement shows little, and RPBE has no dispersion, so it binds large fragments too weakly. A star marks what is adsorbed. Each fragment is alone in its cell on a clean face, where a film that grows is crowded and rough. Energies are electronic, with no zero-point energy unless they say so. The slab is Ni36Si72, with its lowest 54 atoms held, in a cell of 1.15 nm² by 27.5 Å, with a dipole correction. Its k-mesh is 2×2 shifted for structures and 3×3 shifted for energies, which are extrapolated from a Gaussian smearing of 0.2 eV. Each energy had a search for lower electronic states. rev-vdW-DF2's also tested for a magnet, and the other methods have spin only where it found one. Wavenumbers are with the slab held still, so by the reduced mass the stretch of a bond to one of its atoms is too low, by up to about half where that atom is much the lighter. Reactants and products are each at their lowest found, and apart, from runs that aren't among those timed here. Atoms count as bonded within 1.22 times the sum of their covalent radii plus 0.1 Å, and hollows of different stacking aren't told apart.", "search": "The learned potential PET-MAD began 18 scans and 40 guesses with the bonds half made, and refined the lowest, which it also tried at 24 other places. Another learned potential climbed from 32 copies of the lowest tops. DFT tried 2 of the lowest paths, and a lower one may exist. Moves between sites and conformers are taken to be faster than the step. One calculator jumped between all these structures, which is the likely cause of any warning on its trajectory's energy.", "known_errors": ["Against 15 barriers of small molecules on Ru, Rh, Ir and NiAl, derived from measurements (three are those of functionals that match molecular beams, one of them RPBE), the mean absolute error was 0.41 eV (46% of the mean size) in rev-vdW-DF2, 0.50 (55%) in r²SCAN+rVV10, 0.35 (39%) in optB88-vdW and 0.16 (18%) in RPBE. On average rev-vdW-DF2 put the 7 from the gas 0.56 eV (77%) too low, the 5 splittings on the surface 0.29 eV (31%) too low and the 3 recombinations 0.28 eV (22%) too high. In rev-vdW-DF2, 29 differences between them of over 0.2 eV (0.87 on average) were 58% off, and 86% had the right sign. So rev-vdW-DF2 missed our pass mark (0.2 eV and 25%, with differences under 50% off and 85% right in sign). RPBE met it. Trends between faces are barely tested. No measured case had a halogen, a precursor or a large ligand, or was on Mo or a silicide.", "A random 162 steps were searched again on PET-MAD alone, about three times as hard and from another seed. In rev-vdW-DF2 its top was over 0.1 eV lower (about 14% of a typical barrier) in 24, and that much higher in 11. Only 10 of the lower ones were converged saddles that lead to the products, and those were at most 0.5 eV lower.", "As a test of the program alone, VASP made r²SCAN+rVV10 single points on the same structures for 1099 steps of smaller fragments without spin. Its barriers differed from our DFT code's by a mean 0.004 eV (0.6% of their mean size), and by at most 0.03."], "outcome": "The top is a saddle that was converged on DFT's forces, with a negative curvature along its mode. DFT relaxations from its two sides gave the structures before and after it. Those could stop at 0.05 eV/Å, so either may be a shelf and no true minimum.", "top_above_the_reactants_eV": {"rev-vdW-DF2": 1.11, "r²SCAN+rVV10": 1.19, "optB88-vdW": 1.09, "RPBE": 1.23, "range": "0.14 eV, 12% of their mean size (0.10 eV without RPBE)"}, "reaction_energy_eV": {"rev-vdW-DF2": -0.37, "r²SCAN+rVV10": -0.36, "optB88-vdW": -0.46, "RPBE": -0.37, "range": "0.10 eV, 26% of their mean size (0.10 eV without RPBE)", "signs": "agree"}, "rates": {"about": "By transition-state theory, at kT/h over the highest in free energy of the top and the two sides, with no tunnelling, diffusion or count of equivalent paths. Where two fragments meet, a constant is per site, and is to be multiplied by both coverages. The adsorbate's atoms vibrate harmonically on a rigid slab, with imaginary modes and those under 50 cm⁻¹ raised to that, which understates the entropy of what is loosely bound.", "°C": [200, 300, 400], "forward": {"rev-vdW-DF2_zero_point_change_to_the_top_eV": -0.1, "rev-vdW-DF2_prefactor_over_the_top_at_300_°C_per_s": "1.6e+12", "log10_rate_constant_per_s": {"rev-vdW-DF2": [1.3, 3.2, 4.6], "r²SCAN+rVV10": [0.5, 2.6, 4.1], "optB88-vdW": [1.6, 3.5, 4.8], "RPBE": [0.1, 2.2, 3.8], "range": [1.5, 1.3, 1.0], "range_without_RPBE": [1.1, 0.9, 0.7]}}, "backward": {"rev-vdW-DF2_zero_point_change_to_the_top_eV": 0.0, "rev-vdW-DF2_prefactor_over_the_top_at_300_°C_per_s": "1.5e+12", "log10_rate_constant_per_s": {"rev-vdW-DF2": [-3.7, -0.9, 1.0], "r²SCAN+rVV10": [-4.4, -1.5, 0.5], "optB88-vdW": [-4.3, -1.5, 0.6], "RPBE": [-4.9, -1.9, 0.2], "range": [1.2, 1.0, 0.8], "range_without_RPBE": [0.7, 0.6, 0.5]}}}, "in_rev-vdW-DF2": {"apart": {"CHNH2*": "C to 1 Si", "CH*": "C to 1 Ni and 2 Si", "NH2*": "N to 1 Si"}, "along_the_path": {"before": {"eV_against_the_top_on_the_structures_mesh": -0.98, "parting_C1–N3_Å": 1.49, "bonded": "C to 1 Ni and 1 Si; N to 1 Si"}, "top": {"eV_against_the_top_on_the_structures_mesh": 0.0, "parting_C1–N3_Å": 2.21, "bonded": "C to 1 Ni and 1 Si; N to 1 Si"}, "after": {"eV_against_the_top_on_the_structures_mesh": -1.42, "parting_C1–N3_Å": 3.25, "bonded": "C to 1 Ni and 2 Si; N to 1 Si"}}, "at_the_top": {"bonds_to_the_slab_Å": {"C1–Si(s)": [1.85], "C1–Ni(s)": [1.94], "N3–Si(s)": [1.8]}, "own_bonds_Å": {"C1–H2": 1.09, "N3–H4": 1.02, "N3–H5": 1.02}, "bader_charge_e": -1.37, "bader_charges_e": {"C1": -0.89, "H2": 0.07, "N3": -1.32, "H4": 0.38, "H5": 0.39}, "work_function_eV": {"clean": 4.74, "with_it": 4.18}, "d_band_centre_of_the_bonded_atoms_when_clean_eV": -2.67, "largest_move_of_a_slab_atom_Å": 0.19, "wavenumbers_cm-1": "334i 134 231 363 420 538 582 646 730 776 847 1489 3061 3360 3469", "structure_Å": "C1 0.00 0.00 1.07; H2 0.00 0.62 1.97; N3 1.91 -0.90 1.73; H4 2.22 -0.17 2.38; H5 1.92 -1.82 2.18; Ni(s) 0.55 0.41 -0.74; Si(s) -1.38 -0.83 0.17; Si(s) 2.42 -0.80 0.01"}}, "run_times": ["a search for a fragment's poses with the learned potential PET-MAD (113 atoms): 513 s on 16 vCPUs (Intel Xeon).", "a search for a step's saddles with the learned potential PET-MAD (113 atoms): 510 s on 16 vCPUs (AMD EPYC).", "rev-vdW-DF2 search for a saddle and its ends in our DFT code, with the learned potential PET-MAD choosing the steps (113 atoms): 688 s on 16 vCPUs (AMD EPYC).", "rev-vdW-DF2 relaxation of a slab in our DFT code (108 atoms): 33 s on 16 vCPUs (AMD EPYC).", "rev-vdW-DF2 single point on a slab in our DFT code, with a search for lower electronic states, 3 runs (108 to 113 atoms): 26 to 315 s each on 16 vCPUs (AMD EPYC).", "r²SCAN+rVV10 single point on a slab in our DFT code, with a search for lower electronic states, 2 runs (108 to 113 atoms): 128 to 226 s each on 16 vCPUs (AMD EPYC).", "optB88-vdW single point on a slab in our DFT code, with a search for lower electronic states, 2 runs (108 to 113 atoms): 47 to 65 s each on 16 vCPUs (AMD EPYC).", "RPBE single point on a slab in our DFT code, with a search for lower electronic states, 2 runs (108 to 113 atoms): 39 to 45 s each on 16 vCPUs (AMD EPYC).", "searches for saddles and their ends with a learned potential, and not DFT (113 atoms): 27 s on one shared H100.", "rev-vdW-DF2 force constants of an adsorbate by finite differences in our DFT code (113 atoms): 435 s on 16 vCPUs (AMD EPYC)."]}